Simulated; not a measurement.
{"formula": "Au2RuF8", "space_group": "P-1", "property": "band gap", "method": {"name": "HSE06, without phonons or spin–orbit coupling", "program": "dft", "known_error": "In our one test on a magnet of a 4d or 5d metal HSE06's gap was about 2 eV wider than the measured one, and in 44 magnetic insulators of 3d metals it missed by 0.7 eV on average."}, "notes": ["Whether the gap is direct is judged in the zone of the magnetic cell, which is twice as large as the crystal's primitive cell and folds its bands.", "HSE06 with spin–orbit coupling isn't set up here for magnets.", "Spin–orbit coupling, which is left out, may change this gap.", "The remaining notes are on the crystal's structure and ground state.", "Without a U, r²SCAN+rVV10 can turn an insulating oxide or halide with moments into a metal.", "The magnetic orders were compared without spin–orbit coupling, which is strong on Ru, and can change which is lowest.", "r²SCAN+rVV10 can give a metal moments that are too large, or that the real one lacks, and can choose the wrong order."], "caution": "The crystal's structure or ground state is in some doubt; see the notes after the results.", "values": {"band_gap_eV": 0.39, "gap_type": "direct", "least_direct_gap_eV": 0.39, "band_gap_with_spin_orbit_eV": null}, "structure": {"cell": {"a": 5.43, "b": 6.144, "c": 5.459, "alpha": 98.36, "beta": 67.56, "gamma": 110.95}, "sites": [["Au", "2i", 0.2384, 0.5901, 0.5324], ["Ru", "1a", 0, 0, 0], ["F", "2i", 0.171, 0.9025, 0.6408], ["F", "2i", 0.2913, 0.2862, 0.941], ["F", "2i", 0.2026, 0.8658, 0.1029], ["F", "2i", 0.3446, 0.3051, 0.4172]], "relaxed_in": "r²SCAN+rVV10", "starting_structure": "a calculated one from the Alexandria database"}, "ground_state": {"method": "r²SCAN+rVV10", "program": "dft", "energy_above_hull_meV_per_atom": 47, "band_gap_eV": 0.0, "band_gap_with_spin_orbit_eV": 0.0, "magnetic_order": "antiferromagnetic"}, "notes_on_the_results": {"notes": ["The remaining notes are on the crystal's structure and ground state.", "The crystal's relaxation moved far from the starting structure.", "Spin–orbit coupling takes the ground state's density of states at the Fermi level from 0.12 to 0.16 per eV per atom."]}, "run_times": {"this_property": ["HSE06 single point with band energies, 2 runs (22 atoms, 60 k-points, spin-polarised): 73 s (bands at 7 k-points) and 82 s (bands at 11 k-points) on 32 vCPUs (AMD EPYC).", "PBEsol+U single point, 6 runs (22 atoms, 12 k-points, spin-polarised): 9 to 17 s each on 4 vCPUs (AMD EPYC), summing to 80 s.", "PBEsol+U search for the lowest filling of the orbitals (22 atoms, 12 k-points, spin-polarised, light settings): 79 s on 4 vCPUs (AMD EPYC).", "HSE06 single point with band energies (22 atoms, 60 k-points, bands at 11 k-points, spin-polarised): 18 min on 32 vCPUs (AMD EPYC).", "Together these used 11 vCPU-hours."]}}